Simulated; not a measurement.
{"material": "amorphous Al₂O₃", "defect": "Pb in place of Al", "method": "These results are calculated by density functional theory, in the hybrid HSE06 unless a key names another functional. The film is modelled by 6 periodic cells, with no surface, which were chosen from 8 for a low energy and a wide gap. First the learned potential PET-MAD-S 1.6 quenched them from the melt at about 60 K/ps, with springs to keep hot anions from pairing. r²SCAN then aged each by keeping whichever of over 100 local disturbances lowered it, and r²SCAN+rVV10 relaxed it to zero stress. Plain r²SCAN then relaxed its atoms once more. Each site is a random Al atom of a cell. The film only relaxes about the defect, and isn't melted or annealed with it, so an impurity that was there during growth may be bonded otherwise. Our plane-wave PAW DFT code relaxed each charge at fixed volume and spin, first in r²SCAN (500 eV) from distorted starts and from the neighbouring charges' structures, and then in HSE06 (450 eV) from the best of those, at the k-point (¼, ¼, ¼), with Γ too for the band edges. Spin–orbit coupling and zero-point motion are left out. Charged cells have Kumagai and Oba's correction, and vertical levels that of Gake et al., both in our own code, with the film's dielectric constants from perturbation theory in r²SCAN, at Γ in one to three of its cells.", "known_error": "In our tests, mostly on vacancies, H and main-group guests in oxides and nitrides, a site's thermodynamic level in HSE06 moved by 0.05 eV in VASP at the same structures (root mean square), by 0.2 in a cell four times as large, and by 0.2 with 60% more starts, which moved a mean of six sites by 0.1. Most hardly moved, and a few by 1 eV or more. Those starts moved HSE06's vertical levels by 0.4 eV, and formation energies in both HSE06 and r²SCAN by 0.2, apart from two sites in Si₃N₄. Where we compared them, HSE06's gaps of such cells lay from about 1.5 eV under measured ones (SiO₂ and AlN) to about 1 over (Nb₂O₅), so whether a level near an edge is in a real film's gap isn't settled.", "check_against_measurements": "In HSE06, eleven vertical levels in amorphous oxides were 0.9 eV from measured absorption, photoemission and detrapping energies (root mean square), which misses our bar of 0.6, though an absorption also has the attraction that these leave out. The error in a change was 1.2 eV, against 2.1 for predicting none. HSE06's thermodynamic levels in two silicate glasses failed against redox potentials in melts: under 80% of pairs were in order, and changes were worse than predicting none. A melt compensates each charge and these cells don't, and the errors follow the defect's charge, by about 1 eV for each unit.", "definitions": "A level is the Fermi level at which two relaxed charges are equal in energy, whatever barrier lies between them. A vertical level keeps the atoms of its first charge, and has no attraction between electron and hole. Each method's edges are its own highest filled and lowest empty levels of the same cell with nothing added. They can be tail states, and they and the film's own traps can lie on the miscoordinated atoms that a fast quench leaves. U is the level at which a charge gains an electron less that at which it loses one. It is given only at sites where every carrier is on or beside the defect, and the spin on the Pb changes in both steps with no bond between anions made or broken, so its mean needn't be the difference of the mean levels. A carrier counts as spread if under about half of it lies in a sphere of 15 atoms' volume. So small a cell can't hold a shallow, hydrogen-like state. A state with no unpaired electron is spin-restricted. Each method has its own state of each charge, which is the lowest that it found, except that one with a spread carrier has to be 0.7 eV lower to count, and one with a carrier trapped elsewhere 0.5 eV. Charges that weren't tried can be lower, as the film itself can trap further carriers. A bond is any contact within 0.45 Å of the covalent radii's sum that no third atom bridges at over 80°. Formation energies have the Fermi level at the method's own valence edge, and exchange atoms with fcc Pb and fcc Al. They leave out what the glass itself gained, where undoing the defect shows a gain. If the Pb held all the change, its formal valence would be the charge plus 3.", "charges_tried": ["+1", "0", "−1"], "sites": 6, "levels": [{"charges": "+1/0", "above_valence_edge_in_hse06_ev": {"mean": 2.24, "standard_deviation": 0.5, "sites": 6}, "below_conduction_edge_in_hse06_ev": {"mean": 3.22, "standard_deviation": 0.39, "sites": 6}, "above_valence_edge_by_site_in_hse06_ev": [2.77, 2.83, 1.99, 2.16, 2.19, 1.5], "above_valence_edge_in_r2scan_ev": {"mean": 1.28, "standard_deviation": 0.54, "sites": 6}}, {"charges": "0/−1", "above_valence_edge_in_hse06_ev": {"mean": 1.91, "standard_deviation": 0.53, "sites": 6}, "below_conduction_edge_in_hse06_ev": {"mean": 3.55, "standard_deviation": 0.46, "sites": 6}, "above_valence_edge_by_site_in_hse06_ev": [2.76, 1.68, 1.86, 1.56, 2.3, 1.33], "above_valence_edge_in_r2scan_ev": {"mean": 1.1, "standard_deviation": 0.53, "sites": 6}}, {"charges": "+1/−1", "above_valence_edge_in_hse06_ev": {"mean": 2.08, "standard_deviation": 0.46, "sites": 6}, "below_conduction_edge_in_hse06_ev": {"mean": 3.39, "standard_deviation": 0.36, "sites": 6}, "above_valence_edge_by_site_in_hse06_ev": [2.76, 2.25, 1.92, 1.86, 2.24, 1.42], "above_valence_edge_in_r2scan_ev": {"mean": 1.19, "standard_deviation": 0.46, "sites": 6}}], "vertical_levels": [{"from_charge": "+1", "to_charge": "0", "above_valence_edge_in_hse06_ev": {"mean": 4.05, "standard_deviation": 0.4, "sites": 6}, "below_conduction_edge_in_hse06_ev": {"mean": 1.42, "standard_deviation": 0.31, "sites": 6}, "above_valence_edge_by_site_in_hse06_ev": [4.35, 4.44, 3.8, 4.34, 3.93, 3.42]}, {"from_charge": "0", "to_charge": "+1", "above_valence_edge_in_hse06_ev": {"mean": 0.58, "standard_deviation": 0.62, "sites": 6}, "below_conduction_edge_in_hse06_ev": {"mean": 4.88, "standard_deviation": 0.52, "sites": 6}, "above_valence_edge_by_site_in_hse06_ev": [1.26, 1.3, 0.34, 0.24, 0.65, -0.3], "notes_on_hse06": ["At 1 of the 6 sites it lies within the valence band."]}, {"from_charge": "0", "to_charge": "−1", "above_valence_edge_in_hse06_ev": {"mean": 3.52, "standard_deviation": 0.62, "sites": 6}, "below_conduction_edge_in_hse06_ev": {"mean": 1.94, "standard_deviation": 0.51, "sites": 6}, "above_valence_edge_by_site_in_hse06_ev": [4.16, 4.16, 3.49, 3.08, 3.67, 2.59]}, {"from_charge": "−1", "to_charge": "0", "above_valence_edge_in_hse06_ev": {"mean": 0.64, "standard_deviation": 0.49, "sites": 6}, "below_conduction_edge_in_hse06_ev": {"mean": 4.83, "standard_deviation": 0.46, "sites": 6}, "above_valence_edge_by_site_in_hse06_ev": [1.45, 0.33, 0.46, 0.24, 1.04, 0.3]}], "u_by_charge_in_hse06_ev": {"0": {"mean": -0.33, "standard_deviation": 0.47, "sites": 6}}, "states_in_hse06": [{"charge": "+1", "sites_where_it_is_the_lowest_of_the_charges_tried_somewhere_in_the_gap": 6, "sites_by_unpaired_electrons": {"0": 6}, "bonds_of_the_added_Pb": {"O": {"mean_number": 5.8, "mean_length_angstrom": 2.16}}, "formation_energy_in_r2scan_ev": {"mean": 5.84, "standard_deviation": 0.78, "sites": 6}}, {"charge": "0", "sites_by_where_its_carriers_lie": {"on or beside the defect": 6}, "sites_where_it_is_the_lowest_of_the_charges_tried_somewhere_in_the_gap": 1, "sites_by_unpaired_electrons": {"1": 6}, "sites_by_element_with_most_spin": {"Pb": 5, "O": 1}, "spin_on_the_added_Pb_where_the_state_has_unpaired_electrons": {"mean": 0.3, "standard_deviation": 0.02, "sites": 6}, "bonds_of_the_added_Pb": {"O": {"mean_number": 5.2, "mean_length_angstrom": 2.26}}, "formation_energy_in_r2scan_ev": {"mean": 7.13, "standard_deviation": 0.92, "sites": 6}}, {"charge": "−1", "sites_by_where_its_carriers_lie": {"on or beside the defect": 6}, "sites_where_it_is_the_lowest_of_the_charges_tried_somewhere_in_the_gap": 6, "sites_by_unpaired_electrons": {"0": 6}, "bonds_of_the_added_Pb": {"O": {"mean_number": 4.3, "mean_length_angstrom": 2.36}, "Al": {"mean_number": 0.3, "mean_length_angstrom": 2.96}}, "formation_energy_in_r2scan_ev": {"mean": 8.22, "standard_deviation": 0.85, "sites": 6}}], "film": {"cells": 6, "atoms_in_a_cell": {"Al": 44, "O": 66}, "atoms_of_all_its_cells_by_number_of_bonds_in_r2scan": {"Al": {"4": 123, "5": 122, "6": 19}, "O": {"2": 13, "3": 342, "4": 41}}, "density_in_r2scan_rvv10_g_per_cm3": 3.18, "static_dielectric_constant_in_r2scan": 7.95, "electronic_dielectric_constant_in_r2scan": 2.79, "gap_in_hse06_ev": 5.46, "gap_in_r2scan_ev": 4.36, "cells_found_to_trap_one_hole_stably_with_nothing_added_in_hse06": "6 of 6", "level_of_that_hole_above_valence_edge_in_hse06_ev": {"mean": 0.62, "standard_deviation": 0.25, "sites": 6}, "cells_found_to_trap_one_electron_stably_with_nothing_added_in_hse06": "0 of 6"}, "run_times": ["a batch of r²SCAN relaxations in our DFT code, 88 runs (110 atoms): 11 to 556 s each on 16 vCPUs (AMD EPYC).", "a batch of r²SCAN single points in our DFT code, 6 runs (110 atoms): 9 to 12 s each on 16 vCPUs (AMD EPYC).", "a batch of HSE06 relaxations in our DFT code, 30 runs (110 atoms): 49 to 370 s each on 16 vCPUs (AMD EPYC).", "a batch of HSE06 single points in our DFT code, 12 runs (110 atoms): 19 to 439 s each on 16 vCPUs (AMD EPYC)."]}